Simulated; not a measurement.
{"material": "Mo₃Ga on InAs(001)", "family": "metallic compounds on III–V and II–VI semiconductors", "design": {"semiconductor": "InAs", "face": "(001)", "contact": "Mo3Ga"}, "name": "Mo₃Ga on InAs(001)", "semiconductor": "InAs", "semiconductor_face": "(001)", "contact": "Mo3Ga", "contact_structure": "relaxed from COD 4003990", "contact_space_group": "Pm-3n", "spin": "none, so any magnetic order is left out", "terminating_element": null, "segregated_element": null, "method": "Periodic cells of alternating semiconductor and contact, each with two interfaces and its own orientation of the contact, which takes the strain. The learned potential PET-MAD chose each cell's endings and arrangement. Our DFT code then relaxed all but the semiconductor's middle in r²SCAN (PAW, 480 eV). A barrier joins r²SCAN's Fermi level to the bulk's HSE06 band edges through the electrostatic potential in that middle, with spin–orbit coupling in the valence edge. It and the interface energy are means of the cell's two interfaces. The interface energy is against the bulk semiconductor and the strained contact, whose strain energy is the learned potential's, at the chemical potentials given, which are in the middle of any range that is left free, and against the pure element for any added atoms. That with no reservoir has each cell at the potentials that favour it least, of those that the two crystals allow. A relaxation has settled once its forces are under 0.12 eV/Å and the next step promises under 0.03 eV, or once they are under 0.35 eV/Å and two steps have gained under 0.03 eV.", "check_against_measurements": {"summary": "This method failed its comparison with measurements on such contacts. Against 47 published barriers of cleanly laid contacts on III–V crystals, nearly all pure metals and two on an antimony-covered face, it was 0.30 eV off (root mean square), and 0.19 eV too low on average. The difference between two contacts on one crystal was 0.22 eV off, which is worse than the 0.17 eV of predicting none, though the difference between two semiconductors under one metal did beat that. These compounds, the ordered alloys and interface energies are unchecked. So these values are this method's, and aren't known to be a real contact's.", "properties": {}}, "notes": ["with one cell, the barrier is that of the arrangement found, and another search could give a different one", "arsenic's chemical potential is against its layers as r²SCAN relaxed them, which lie much further apart than in grey arsenic", "every interface is clean and at 0 K; the search lets the outer 3 to 4 Å of each crystal mix, which for a reactive metal can take up most or all of the contact, as that may be only 11 Å thick", "the search is short and can miss the lowest arrangement, and the barriers have no image lowering or band bending", "the k-mesh is shifted to leave out the zone's centre, so states at a band's very edge aren't sampled; a negative barrier means that the Fermi level lies in the band, and its size is rough", "VASP supplied the band edges' small steps from the k-mesh to the true extrema, and the spin–orbit shift"], "caution": "Some of these results are doubtful; see the notes after them.", "electron_barrier_eV": -0.43, "hole_barrier_eV": 0.68, "hse06_band_gap_eV": 0.25, "interface_energy_J_per_m2": 1.51, "interface_energy_with_no_reservoir_J_per_m2": 1.68, "values_are": "means over the cells", "cells_without_a_result": 0, "barrier_standard_error_eV": 0.16, "barrier_standard_error_is": "from the difference between a cell's two interfaces", "chemical_potentials_against_the_elements_eV": {"In": -0.39, "As": -0.39, "Mo": -0.13, "Ga": -0.38}, "cells": [{"contact_face": "(100)", "contact_strains_percent": [-2.2, -2.2], "area_angstrom2": 93.3, "formula": "As46Ga21In41Mo64", "electron_barrier_eV": -0.43, "hole_barrier_eV": 0.68, "interface_energy_J_per_m2": 1.51, "rough_electron_barriers_at_the_semiconductors_upper_and_lower_faces_from_the_field_in_its_middle_eV": [-0.26, -0.59], "k_mesh": [4, 4, 1], "largest_force_eV_per_angstrom": 0.08, "relaxation_settled": true, "thickest_mixed_layer_angstrom": 0.1, "contact_atoms": 85, "contact_atoms_over_3.6_angstrom_from_the_semiconductors": 55, "structure_from_the_learned_potential": {"lattice_angstrom": [[4.319, 8.638, 0.0], [-8.638, 4.319, 0.0], [1.916, 3.907, 39.69]], "species": ["Mo", "Mo", "Mo", "Mo", "Mo", "Mo", "Mo", "Mo", "Mo", "Mo", "Ga", "Ga", "Ga", "Mo", "Ga", "Mo", "Mo", "Mo", "Mo", "Mo", "As", "As", "As", "As", "As", "Ga", "In", "In", "In", "In", "In", "In", "As", "As", "As", "As", "As", "In", "In", "In", "In", "In", "As", "As", "As", "As", "As", "In", "In", "In", "In", "In", "As", "As", "As", "As", "As", "In", "In", "In", "In", "In", "As", "As", "As", "As", "As", "In", "In", "In", "In", "In", "As", "As", "As", "As", "As", "In", "In", "In", "In", "In", "As", "As", "As", "As", "As", "In", "In", "In", "In", "In", "As", "As", "As", "As", "As", "In", "In", "In", "In", "In", "As", "As", "As", "As", "As", "As", "Mo", "Mo", "Mo", "Mo", "Ga", "Ga", "Mo", "Mo", "Mo", "Ga", "Mo", "Ga", "Mo", "Mo", "Mo", "Mo", "Mo", "Mo", "Mo", "Mo", "Mo", "Mo", "Mo", "Mo", "Mo", "Mo", "Mo", "Mo", "Ga", "Ga", "Ga", "Ga", "Mo", "Mo", "Mo", "Mo", "Mo", "Mo", "Mo", "Mo", "Mo", "Mo", "Mo", "Mo", "Ga", "Ga", "Ga", "Ga", "Mo", "Mo", "Mo", "Mo", "Mo", "Mo", "Mo", "Mo", "Mo", "Mo", "Mo", "Mo", "Ga", "Ga", "Ga", "Ga"], "cartesian_positions_angstrom": [[-5.079, 5.521, -16.826], [1.395, 7.669, -16.81], [-2.921, 9.849, -16.804], [-0.771, 3.347, -16.814], [-5.056, 2.804, -15.765], [-2.96, 1.737, -15.758], [-5.09, 8.246, -15.739], [1.408, 4.976, -15.735], [-2.917, 7.121, -15.684], [-0.791, 6.052, -15.694], [-7.192, 6.649, -15.667], [-2.94, 4.431, -15.633], [-5.107, 10.891, -15.587], [-0.766, 0.65, -15.633], [-0.767, 8.745, -15.601], [-7.232, 3.917, -15.563], [-2.904, 9.894, -14.252], [-0.773, 3.249, -14.301], [-5.144, 5.544, -14.146], [1.39, 7.635, -14.164], [-4.058, 7.8, -13.414], [0.311, 5.371, -13.408], [-5.5, 3.124, -13.355], [-7.851, 5.611, -13.409], [1.897, 10.02, -13.351], [-4.586, 11.834, -13.288], [-2.734, 4.802, -12.836], [-0.951, 8.354, -12.747], [-5.937, 6.382, -11.515], [2.125, 6.622, -11.532], [-2.727, 10.857, -11.269], [-2.263, 2.025, -10.78], [-2.123, 8.511, -10.148], [-2.219, 4.498, -10.081], [-6.424, 8.648, -10.149], [-6.52, 4.379, -9.834], [2.133, 8.419, -9.588], [0.032, 4.347, -8.548], [-4.3, 8.604, -8.518], [-4.308, 4.306, -8.379], [-0.202, 8.635, -8.324], [-8.581, 4.334, -8.194], [0.001, 10.802, -6.86], [-4.313, 6.496, -6.911], [-4.298, 10.712, -6.88], [-0.004, 2.259, -6.884], [-0.019, 6.431, -6.901], [2.16, 6.478, -5.344], [-2.16, 2.16, -5.344], [-2.16, 6.478, -5.344], [-2.16, 10.797, -5.344], [-6.478, 6.478, -5.344], [2.16, 8.638, -3.818], [-2.16, 4.319, -3.818], [-2.16, 8.638, -3.818], [-6.478, 4.319, -3.818], [2.16, 4.319, -3.818], [-4.319, 8.638, -2.29], [0.0, 0.0, -2.29], [0.0, 4.319, -2.29], [0.0, 8.638, -2.29], [-4.319, 4.319, -2.29], [-4.319, 10.797, -0.764], [0.0, 2.16, -0.764], [0.0, 6.478, -0.764], [-4.319, 2.16, -0.764], [-4.319, 6.478, -0.764], [-2.16, 6.478, 0.764], [-2.16, 10.797, 0.764], [-6.478, 6.478, 0.764], [2.16, 6.478, 0.764], [-2.16, 2.16, 0.764], [-2.16, 8.638, 2.29], [-6.478, 4.319, 2.29], [2.16, 4.319, 2.29], [2.16, 8.638, 2.29], [-2.16, 4.319, 2.29], [0.0, 4.319, 3.818], [0.0, 8.638, 3.818], [-4.319, 4.319, 3.818], [-4.319, 8.638, 3.818], [4.319, 8.638, 3.818], [0.0, 6.478, 5.344], [-4.319, 2.16, 5.344], [-4.319, 6.478, 5.344], [-4.319, 10.797, 5.344], [0.0, 2.16, 5.344], [-6.448, 6.539, 6.837], [2.151, 6.508, 6.855], [-2.195, 2.157, 6.846], [-2.163, 6.476, 6.902], [-2.137, 10.772, 6.86], [-6.588, 4.353, 8.322], [2.045, 8.647, 8.373], [-2.242, 4.279, 8.454], [-6.473, 8.679, 8.449], [-2.048, 8.645, 8.501], [-0.027, 3.492, 9.766], [-0.112, 0.54, 9.828], [-4.254, 9.146, 9.86], [-4.511, 4.425, 9.916], [0.056, 8.229, 10.188], [-4.865, 11.572, 11.792], [-1.657, 11.378, 11.804], [0.478, 5.143, 11.864], [-4.588, 7.396, 11.863], [1.896, 9.794, 11.882], [-2.579, 5.027, 11.987], [1.262, 7.382, 12.665], [-3.257, 9.546, 12.671], [-5.21, 5.056, 12.692], [-1.008, 3.063, 12.734], [-7.465, 6.164, 13.879], [-1.025, 8.338, 13.939], [-3.179, 12.12, 13.982], [-3.152, 6.727, 14.044], [3.319, 8.902, 14.05], [-5.368, 10.465, 14.106], [-0.994, 5.669, 14.1], [-3.193, 3.956, 14.143], [1.168, 4.524, 14.205], [-1.008, 10.989, 14.201], [-5.372, 7.782, 14.204], [1.102, 9.944, 14.254], [-3.168, 9.414, 15.23], [1.132, 7.279, 15.245], [-0.973, 2.933, 15.248], [-5.347, 5.101, 15.25], [-5.861, 9.426, 16.61], [-1.55, 7.273, 16.507], [-8.015, 5.111, 16.482], [-3.71, 2.947, 16.624], [-6.953, 7.246, 16.571], [-2.626, 5.099, 16.551], [-4.789, 11.58, 16.539], [-0.479, 9.41, 16.586], [0.071, 5.111, 16.585], [-4.238, 7.257, 16.57], [2.248, 9.423, 16.587], [-2.102, 11.585, 16.558], [-1.005, 2.946, 17.818], [-5.33, 5.103, 17.806], [1.154, 7.266, 17.809], [-3.172, 9.427, 17.797], [1.152, 4.564, 19.083], [-3.17, 6.725, 19.046], [3.313, 8.886, 19.047], [-1.01, 11.046, 19.07], [-1.008, 5.644, 19.047], [-5.326, 7.805, 19.082], [1.15, 9.964, 19.075], [-3.166, 12.125, 19.043], [-7.486, 6.184, 19.059], [-3.166, 4.028, 19.067], [-5.323, 10.505, 19.065], [-1.014, 8.343, 19.045], [-1.006, 2.943, 20.326], [-5.329, 5.112, 20.318], [1.148, 7.259, 20.302], [-3.171, 9.423, 20.322], [-5.872, 9.431, 21.584], [-1.543, 7.269, 21.513], [-8.022, 5.12, 21.55], [-3.706, 2.952, 21.57], [-6.948, 7.261, 21.613], [-2.64, 5.093, 21.527], [-4.79, 11.582, 21.522], [-0.477, 9.412, 21.551], [0.072, 5.098, 21.554], [-4.257, 7.277, 21.565], [2.224, 9.419, 21.546], [-2.084, 11.587, 21.546]]}, "structure_relaxed_in_r2scan": {"lattice_angstrom": [[4.319, 8.638, 0.0], [-8.638, 4.319, 0.0], [1.958, 3.874, 39.689]], "species": ["Mo", "Mo", "Mo", "Mo", "Mo", "Mo", "Mo", "Mo", "Mo", "Mo", "Ga", "Ga", "Ga", "Mo", "Ga", "Mo", "Mo", "Mo", "Mo", "Mo", "As", "As", "As", "As", "As", "Ga", "In", "In", "In", "In", "In", "In", "As", "As", "As", "As", "As", "In", "In", "In", "In", "In", "As", "As", "As", "As", "As", "In", "In", "In", "In", "In", "As", "As", "As", "As", "As", "In", "In", "In", "In", "In", "As", "As", "As", "As", "As", "In", "In", "In", "In", "In", "As", "As", "As", "As", "As", "In", "In", "In", "In", "In", "As", "As", "As", "As", "As", "In", "In", "In", "In", "In", "As", "As", "As", "As", "As", "In", "In", "In", "In", "In", "As", "As", "As", "As", "As", "As", "Mo", "Mo", "Mo", "Mo", "Ga", "Ga", "Mo", "Mo", "Mo", "Ga", "Mo", "Ga", "Mo", "Mo", "Mo", "Mo", "Mo", "Mo", "Mo", "Mo", "Mo", "Mo", "Mo", "Mo", "Mo", "Mo", "Mo", "Mo", "Ga", "Ga", "Ga", "Ga", "Mo", "Mo", "Mo", "Mo", "Mo", "Mo", "Mo", "Mo", "Mo", "Mo", "Mo", "Mo", "Ga", "Ga", "Ga", "Ga", "Mo", "Mo", "Mo", "Mo", "Mo", "Mo", "Mo", "Mo", "Mo", "Mo", "Mo", "Mo", "Ga", "Ga", "Ga", "Ga"], "cartesian_positions_angstrom": [[-5.117, 5.536, -16.801], [1.338, 7.683, -16.781], [-2.962, 9.864, -16.788], [-0.824, 3.367, -16.797], [-5.132, 2.836, -15.701], [-2.999, 1.757, -15.708], [-5.165, 8.257, -15.687], [1.385, 4.966, -15.698], [-2.934, 7.138, -15.608], [-0.856, 6.078, -15.62], [-7.246, 6.641, -15.666], [-2.989, 4.446, -15.618], [-5.148, 10.897, -15.608], [-0.822, 0.661, -15.637], [-0.804, 8.774, -15.594], [-7.3, 3.924, -15.604], [-2.92, 9.923, -14.21], [-0.818, 3.226, -14.322], [-5.21, 5.531, -14.138], [1.387, 7.674, -14.161], [-4.191, 7.854, -13.374], [0.365, 5.328, -13.384], [-5.201, 3.016, -13.259], [-7.916, 5.544, -13.39], [1.722, 10.09, -13.289], [-4.593, 11.871, -13.318], [-2.689, 4.932, -12.857], [-1.056, 8.234, -12.784], [-5.974, 6.362, -11.505], [2.102, 6.669, -11.554], [-2.68, 10.84, -11.371], [-2.223, 2.068, -10.769], [-2.117, 8.527, -10.136], [-2.191, 4.543, -10.07], [-6.416, 8.663, -10.15], [-6.518, 4.334, -9.848], [2.144, 8.446, -9.58], [0.052, 4.357, -8.547], [-4.288, 8.599, -8.529], [-4.297, 4.315, -8.397], [-0.195, 8.646, -8.332], [-8.561, 4.335, -8.201], [0.002, 10.813, -6.854], [-4.32, 6.496, -6.898], [-4.3, 10.71, -6.874], [-0.001, 2.264, -6.876], [-0.011, 6.442, -6.886], [2.16, 6.478, -5.344], [-2.16, 2.16, -5.344], [-2.16, 6.478, -5.344], [-2.16, 10.797, -5.344], [-6.478, 6.478, -5.344], [2.16, 8.638, -3.818], [-2.16, 4.319, -3.818], [-2.16, 8.638, -3.818], [-6.478, 4.319, -3.818], [2.16, 4.319, -3.818], [-4.319, 8.638, -2.29], [0.0, 0.0, -2.29], [0.0, 4.319, -2.29], [0.0, 8.638, -2.29], [-4.319, 4.319, -2.29], [-4.319, 10.797, -0.764], [0.0, 2.16, -0.764], [0.0, 6.478, -0.764], [-4.319, 2.16, -0.764], [-4.319, 6.478, -0.764], [-2.16, 6.478, 0.764], [-2.16, 10.797, 0.764], [-6.478, 6.478, 0.764], [2.16, 6.478, 0.764], [-2.16, 2.16, 0.764], [-2.16, 8.638, 2.29], [-6.478, 4.319, 2.29], [2.16, 4.319, 2.29], [2.16, 8.638, 2.29], [-2.16, 4.319, 2.29], [0.0, 4.319, 3.818], [0.0, 8.638, 3.818], [-4.319, 4.319, 3.818], [-4.319, 8.638, 3.818], [4.319, 8.638, 3.818], [0.0, 6.478, 5.344], [-4.319, 2.16, 5.344], [-4.319, 6.478, 5.344], [-4.319, 10.797, 5.344], [0.0, 2.16, 5.344], [-6.444, 6.538, 6.856], [2.153, 6.518, 6.878], [-2.199, 2.141, 6.872], [-2.164, 6.481, 6.91], [-2.138, 10.777, 6.878], [-6.532, 4.36, 8.34], [2.051, 8.642, 8.412], [-2.228, 4.285, 8.439], [-6.473, 8.681, 8.449], [-2.045, 8.648, 8.492], [-0.037, 3.474, 9.773], [-0.059, 0.532, 9.844], [-4.254, 9.146, 9.876], [-4.45, 4.397, 9.973], [0.02, 8.184, 10.23], [-4.851, 11.676, 11.818], [-1.687, 11.372, 11.794], [0.51, 5.133, 11.848], [-4.528, 7.333, 11.845], [1.852, 9.816, 11.866], [-2.406, 5.191, 11.89], [1.239, 7.381, 12.704], [-3.302, 9.52, 12.675], [-5.25, 5.027, 12.724], [-0.998, 3.048, 12.755], [-7.481, 6.144, 13.885], [-1.042, 8.342, 13.818], [-3.208, 12.1, 13.998], [-3.155, 6.704, 14.061], [3.302, 8.887, 14.049], [-5.369, 10.467, 14.121], [-0.995, 5.654, 14.099], [-3.186, 3.988, 14.088], [1.194, 4.522, 14.17], [-0.998, 11.001, 14.174], [-5.375, 7.794, 14.152], [1.082, 9.976, 14.218], [-3.166, 9.386, 15.244], [1.112, 7.273, 15.247], [-0.993, 2.923, 15.243], [-5.355, 5.082, 15.257], [-5.875, 9.413, 16.603], [-1.555, 7.257, 16.537], [-8.028, 5.092, 16.527], [-3.709, 2.939, 16.614], [-6.966, 7.222, 16.573], [-2.632, 5.088, 16.564], [-4.796, 11.57, 16.556], [-0.496, 9.384, 16.586], [0.067, 5.087, 16.584], [-4.258, 7.243, 16.57], [2.227, 9.407, 16.591], [-2.101, 11.564, 16.57], [-1.02, 2.933, 17.821], [-5.336, 5.086, 17.808], [1.142, 7.25, 17.812], [-3.179, 9.413, 17.793], [1.136, 4.545, 19.071], [-3.181, 6.712, 19.062], [3.296, 8.869, 19.06], [-1.026, 11.027, 19.077], [-1.015, 5.625, 19.062], [-5.333, 7.781, 19.07], [1.145, 9.944, 19.078], [-3.171, 12.104, 19.064], [-7.497, 6.166, 19.065], [-3.181, 4.01, 19.08], [-5.333, 10.481, 19.068], [-1.023, 8.328, 19.065], [-1.018, 2.921, 20.337], [-5.345, 5.087, 20.338], [1.152, 7.252, 20.319], [-3.174, 9.416, 20.345], [-5.882, 9.413, 21.586], [-1.548, 7.253, 21.548], [-8.026, 5.101, 21.546], [-3.715, 2.936, 21.579], [-6.96, 7.242, 21.603], [-2.643, 5.076, 21.558], [-4.806, 11.558, 21.531], [-0.479, 9.4, 21.57], [0.06, 5.082, 21.549], [-4.26, 7.255, 21.552], [2.22, 9.408, 21.567], [-2.092, 11.569, 21.576]]}}], "notes_on_the_results": {"notes": ["in cell 1 the two interfaces together are rich in the semiconductor's anions, as the search could choose among a face's endings and add atoms; a real contact with fewer to draw on could have another barrier", "at electron barriers under 0.11 eV the Fermi level is inside r²SCAN's own conduction band, whose electrons may hold the barrier up", "the search could add or remove atoms at the chemical potentials given, as if from a reservoir, and the interface energy includes what that gained; had the two crystals been their only source, with pure elements left over, the same cells would give 1.68 J/m², or less if those elements reacted in turn"]}, "run_times": ["structure search with the learned potential PET-MAD (172 atoms): 1,216 s on 16 vCPUs (AMD EPYC).", "r²SCAN relaxation in our DFT code (172 atoms): 479 s on 16 vCPUs (AMD EPYC).", "r²SCAN single point in our DFT code (172 atoms): 505 s on 60 vCPUs (AMD EPYC)."]}